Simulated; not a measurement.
{"formula": "LaNiGe2", "space_group": "Cmcm", "property": "surface energy and work function", "of": {"face": "(0 0 1)", "termination": "LaNiGe2, with LaNiGe2 at 2.12 Å beneath it as cut"}, "method": {"name": "r²SCAN on a slab", "program": "dft", "known_error": "In our r²SCAN tests, work functions were 0.2 eV too low on average and up to 0.7 (37 faces of 16 crystals), and five elements' mean surface energies within 21% of measurement; compounds' are untested."}, "notes": ["The slab has no spin, so any moment that Ni would take up at the face is left out.", "The surface stress is rough: in our test on one face of a metal, it went from 0.8 to 1.9 N/m with the mesh and the thickness.", "The cut breaks 16.4 La–Ge (3.19 to 3.22 Å), 11.0 La–Ni (3.28 Å), 5.5 Ni–Ge (2.40 Å) and 2.7 Ge–Ge (2.58 Å) bonds per nm², for the two new faces together.", "The slab is bare and stoichiometric. A learned potential (PET-OMat) chose its cut and starting positions, from which r²SCAN relaxed it. A reconstruction may have been missed, and no other thickness was tried."], "values": {"surface_energy_J_per_m2": 1.12, "work_function_eV": 3.82, "tensile_surface_stress_averaged_over_directions_N_per_m": 2.3, "outer_atoms_move_out_from_slab_middle_A": {"La": -0.02, "Ni": -0.13, "Ge": {"least": -0.01, "greatest": 0.11}}}, "structure": {"cell": {"a": 4.329, "b": 16.857, "c": 4.238}, "sites": [["La", "4c", 0, 0.1089, 0.25], ["Ni", "4c", 0, 0.3168, 0.25], ["Ge", "4c", 0, 0.4566, 0.25], ["Ge", "4c", 0, 0.75, 0.25]], "relaxed_in": "r²SCAN", "starting_structure": "a calculated one from the Materials Project", "slab": {"atoms": 24, "thickness_A": 12.7, "surface_cell": {"a": 4.33, "b": 8.7, "gamma": 75.6}}}, "ground_state": {"method": "r²SCAN", "program": "dft", "energy_above_hull_meV_per_atom": 0, "magnetic_order": "none"}, "run_times": {"this_property": ["The learned potential PET-OMat, first guess at the structure, which DFT may not use (8 atoms): 11 s on 4 vCPUs (AMD EPYC).", "The learned potential PET-OMat, screening and relaxations of candidate slabs, 3 runs (at most 112 atoms): from 27 s (1 face) to 2.9 min (13 faces) on 16 vCPUs (AMD EPYC), summing to 3.8 min.", "r²SCAN relaxation in a fixed cell, 3 runs (cell with vacuum): from 17 s (16 atoms, 81 k-points, 4 steps) to 73 s (32 atoms, 24 k-points, 6 steps) on 16 vCPUs (AMD EPYC), summing to 2.1 min.", "r²SCAN single point, 6 runs: from 17 s (16 atoms, 169 k-points, cell with vacuum) to 69 s (32 atoms, 54 k-points, cell with vacuum) on 16 vCPUs (AMD EPYC), summing to 3.5 min.", "Together these used 2.5 vCPU-hours.", "These runs were for 3 cuts of its faces together."]}}